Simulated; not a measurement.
{"formula": "Fe3NiPt12", "space_group": "P4/mmm", "property": "magnetic ground state among collinear orders", "method": {"name": "r²SCAN", "program": "dft", "known_error": "On metals of V to Ni other than oxides and halides in our tests, it told rightly whether a magnet has a net moment or is an antiferromagnet in 82 of 96, made strong magnets' net moments 14% too large on average, and gave moments to 13 of 22 that have no magnetic order. Its competing phases and elements may have used any of our builds. Put on one zero, their energies agreed within 0.13 meV per atom in nine of ten, but about one magnetic run in fifty ended in another state."}, "notes": ["The moments are spins alone, and a site's is that within a sphere whose radius is about 0.4 of its atom's shortest bond.", "A label such as Fe1 counts that element's sites, in the structure's order.", "The values with spin–orbit coupling rest on a further run, with no atom moved and the spins started along c. All the others leave it out.", "Moments that are too large can reverse the polarisation's sign, as they do in iron.", "r²SCAN puts the magnetic metals Cr, Fe and Co too low in energy beside many of their compounds, so one that has been made can seem unstable, most of all where that element is among its competing phases.", "In our tests r²SCAN made most magnetic metals' net moments too large, a few by over half. A weak moment can be several times too large, and even a large one may not be real."], "caution": "Some of these results are doubtful; see the notes after them.", "structure": {"cell": {"a": 3.885, "c": 15.47}, "sites": [["Fe", "1a", 0, 0, 0], ["Fe", "2g", 0, 0, 0.2545], ["Ni", "1b", 0, 0, 0.5], ["Pt", "1c", 0.5, 0.5, 0], ["Pt", "1d", 0.5, 0.5, 0.5], ["Pt", "2h", 0.5, 0.5, 0.2504], ["Pt", "4i", 0, 0.5, 0.1255], ["Pt", "4i", 0, 0.5, 0.375]], "relaxed_in": "r²SCAN", "starting_structure": "a calculated one from the Alexandria database"}, "values": {"magnetic_order": "ferromagnetic", "kind_of_order_is_decided_in_this_method": true, "net_moment_μB_per_formula_unit": 15.75, "magnetisation_T": 0.79, "site_moments_μB": {"Fe1": 3.57, "Fe2": 3.54, "Ni": 0.9, "Pt1": 0.42, "Pt2": 0.34, "Pt3": 0.4, "Pt4": 0.42, "Pt5": 0.37}, "spin_polarisation_at_fermi_level_percent": -15, "with_spin_orbit": {"sizes_of_spin_moments_μB": {"Fe": 3.55, "Ni": 0.91, "Pt": {"from": 0.3, "to": 0.42}}, "net_spin_moment_μB_per_formula_unit": 15.58}, "without_it_on_the_same_k_points": {"sizes_of_spin_moments_μB": {"Fe": 3.57, "Ni": 0.93, "Pt": {"from": 0.32, "to": 0.44}}, "net_spin_moment_μB_per_formula_unit": 15.89}, "list_of_orders": [{"order": "parallel spins", "energy_meV_per_magnetic_atom": 0}, {"order": "spins opposed in half of the Fe1–Fe1 pairs at 3.88 Å, all of the Fe1–Fe2 pairs at 3.94 Å and none of the Fe2–Fe2 pairs at 7.60 Å", "energy_meV_per_magnetic_atom": 6.8}, {"order": "spins opposed in half of the Fe1–Fe1 pairs at 3.88 Å, none of the Fe1–Fe2 pairs at 3.94 Å and none of the Fe2–Fe2 pairs at 7.60 Å", "energy_meV_per_magnetic_atom": 7.9}, {"order": "spins opposed in all of the Fe1–Fe1 pairs at 3.88 Å, none of the Fe1–Fe2 pairs at 3.94 Å and all of the Fe2–Fe2 pairs at 7.60 Å", "energy_meV_per_magnetic_atom": 42}]}, "ground_state": {"method": "r²SCAN", "program": "dft", "energy_above_hull_meV_per_atom": 11}, "notes_on_the_results": {"notes": ["By their coarse meshes of k-points, the list's energies can be several meV off.", "The polarisation is averaged over about 0.1 eV, and is negative since it favours the minority spin.", "This is the lowest state found from 15 collinear starts. The list's distances and energies, per Fe or Ni atom, are from rougher runs with fewer k-points, on the structure relaxed from parallel spins. With the two compared states relaxed and with the full k-points, the best other state (spins opposed in half of the Fe1–Fe1 pairs at 3.88 Å, none of Fe1–Fe2 at 3.94 Å and none of Fe2–Fe2 at 7.60 Å) lies 10.1 meV per Fe or Ni atom higher. The list leaves out further states, from +11.2 up."]}}